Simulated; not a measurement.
{"formula": "KYHP3O10", "space_group": "P-1", "property": "Seebeck coefficient against doping and temperature", "of": {"carriers": "electrons"}, "method": {"name": "Boltzmann equation at a constant relaxation time, on HSE06's bands with spin–orbit coupling, as our own script fitted them to its levels and r²SCAN's", "program": "The DFT code and BoltzTraP2 26.3.1", "known_error": "In our only tests with gaps over 1 eV in r²SCAN, on three oxides and TiCoSb, whose gaps reach 2.2 eV, it fell short of all 14 measured coefficients, typically by a third."}, "notes": ["BoltzTraP2 interpolated the bands from 193 k-points that symmetry leaves distinct, and misses further points near the edges by about 1 meV.", "Each mass is that of one parabolic band with as many electrons and the same conductivity or Seebeck coefficient.", "The values without an axis are for grains of all orientations side by side. In so low a symmetry the axes are the conductivity's principal ones, which are found anew at each doping and temperature.", "While one sign of carrier conducts, the coefficient depends on how the relaxation time changes with energy, and not on its length. The second set of values has scattering in proportion to the density of states, which in doped crystals missed measurements by more, nearly always falling short, and sometimes had the wrong sign.", "The highest power factor is sought among the dopings of 10¹⁷ to 10²¹ per cm³ that give the coefficient the carriers' own sign, and leave the Fermi level within 0.5 eV of the gap.", "Doping only moves the Fermi level in the static crystal's bands, which is crude at 10²¹ per cm³. Phonon drag and polarons are left out, and whether the crystal can be so doped or so heated isn't calculated.", "The remaining notes are on the crystal's structure and ground state.", "The gap in r²SCAN is typically 20 to 30% too narrow, by our tests."], "caution": "Some of these results are doubtful; see the notes after them.", "values": {"net_doping_per_cm3": [1e+18, 1e+19, 1e+20, 1e+21], "seebeck_coefficient_microvolt_per_K": {"300 K": [-413, -221, -71, null], "600 K": [-503, -307, -131, null], "900 K": [-556, -359, -174, null]}, "seebeck_coefficient_with_scattering_by_density_of_states_microvolt_per_K": {"300 K": [-363, -178, -44, null], "600 K": [-453, -259, -92, null], "900 K": [-506, -309, -130, null]}, "seebeck_coefficient_by_axis_microvolt_per_K": {"best conducting": {"300 K": [-413, -222, -71, null], "600 K": [-502, -307, -131, null], "900 K": [-556, -359, -174, null]}, "second": {"300 K": [-413, -221, -71, null], "600 K": [-503, -307, -131, null], "900 K": [-556, -359, -174, null]}, "third": {"300 K": [-412, -221, -71, null], "600 K": [-502, -307, -131, null], "900 K": [-556, -359, -174, null]}}, "conductivity_over_relaxation_time_1e18_per_ohm_m_s": {"300 K": [0.052, 0.52, 5.0, null], "600 K": [0.051, 0.5, 4.9, null], "900 K": [0.049, 0.49, 4.7, null]}, "conductivity_over_relaxation_time_by_axis_1e18_per_ohm_m_s": {"best conducting": {"300 K": [0.056, 0.56, 5.4, null], "600 K": [0.055, 0.54, 5.3, null], "900 K": [0.053, 0.53, 5.1, null]}, "second": {"300 K": [0.053, 0.53, 5.1, null], "600 K": [0.051, 0.51, 4.9, null], "900 K": [0.05, 0.49, 4.8, null]}, "third": {"300 K": [0.047, 0.47, 4.5, null], "600 K": [0.046, 0.45, 4.4, null], "900 K": [0.044, 0.44, 4.3, null]}}, "fermi_level_above_the_conduction_band_bottom_eV": {"300 K": [-0.06, 0.01, 0.14, null], "600 K": [-0.17, -0.05, 0.12, null], "900 K": [-0.31, -0.12, 0.1, null]}, "conductivity_mass_in_electron_masses": {"300 K": [0.54, 0.54, 0.56, null], "600 K": [0.56, 0.56, 0.58, null], "900 K": [0.58, 0.58, 0.6, null]}, "seebeck_mass_in_electron_masses": {"300 K": [0.53, 0.54, 0.53, null], "600 K": [0.54, 0.54, 0.54, null], "900 K": [0.54, 0.54, 0.55, null]}, "highest_power_factor_over_relaxation_time_1e10_W_per_m_K2_s": {"300 K": 3.0, "600 K": 8.3, "900 K": 15}, "doping_at_that_power_factor_per_cm3": {"300 K": 3e+19, "600 K": 1e+20, "900 K": 2e+20}, "seebeck_coefficient_at_that_power_factor_microvolt_per_K": {"300 K": -132, "600 K": -131, "900 K": -137}, "gap_of_these_bands_eV": 7.47}, "structure": {"cell": {"a": 6.868, "b": 7.643, "c": 8.529, "alpha": 73.44, "beta": 73.69, "gamma": 82.37}, "sites": [["K", "2i", 0.2047, 0.2155, 0.0402], ["Y", "2i", 0.2244, 0.1279, 0.5112], ["H", "2i", 0.3152, 0.7031, 0.0763], ["P", "2i", 0.1471, 0.536, 0.6357], ["P", "2i", 0.3306, 0.7302, 0.8111], ["P", "2i", 0.3317, 0.8104, 0.3411], ["O", "2i", 0.0441, 0.3462, 0.3405], ["O", "2i", 0.1338, 0.9303, 0.3734], ["O", "2i", 0.1352, 0.334, 0.6718], ["O", "2i", 0.1942, 0.8939, 0.7557], ["O", "2i", 0.2581, 0.6456, 0.0061], ["O", "2i", 0.2825, 0.5609, 0.7514], ["O", "2i", 0.282, 0.6013, 0.4463], ["O", "2i", 0.4175, 0.8066, 0.1606], ["O", "2i", 0.4451, 0.2471, 0.2476], ["O", "2i", 0.469, 0.87, 0.4266]], "relaxed_in": "r²SCAN", "starting_structure": "a calculated one from the Materials Cloud three-dimensional crystals database, as copied in the data set Massive Atomic Diversity"}, "ground_state": {"method": "r²SCAN", "program": "dft", "energy_above_hull_meV_per_atom": 0, "magnetic_order": "none"}, "notes_on_the_results": {"notes": ["The bands are r²SCAN's, corrected by a fit to HSE06's own levels at 37 k-points. Near the edges the fit misses a point that is left out of it by about 2 meV, on average.", "The bands have a gap of 7.47 eV, against a gap of 6.36 eV in r²SCAN with spin–orbit coupling.", "Within 0.3 eV of their bottom, the conduction bands have minima at Γ (one valley).", "A null Seebeck coefficient at one doping is where the Fermi level would lie over 0.5 eV beyond the gap, which wasn't calculated."]}, "run_times": {"this_property": ["r²SCAN+SOC single point with band energies, 6 runs (32 atoms, 24 k-points): from 40 s (bands at 7 k-points) to 88 s (bands at 51 k-points) on 16 vCPUs (Intel Xeon), summing to 6.5 min.", "Gaussian-process model of a hybrid's correction to the bands, 3 runs: 2 to 3 s each on 4 vCPUs (AMD EPYC), summing to 8 s.", "HSE06+SOC single point with band energies, 4 runs (32 atoms, 12 k-points, light settings): from 54 s to 2.9 min (both of those: bands at 6 k-points) on 32 vCPUs, summing to 8.2 min.", "BoltzTraP2, band interpolation and Boltzmann transport (32 atoms, 17 bands, 193 irreducible k-points): 9 s on 4 vCPUs (AMD EPYC).", "BoltzTraP2, band interpolation and search for valleys (32 atoms, 17 bands, 193 irreducible k-points): 3 s on 4 vCPUs (AMD EPYC).", "Together these used 6.1 vCPU-hours."]}}